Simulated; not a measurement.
{"title": "Ti dissolved in AuAl₂", "series": ["Guests in AuAl₂, on the Al site", "Guests in AuAl₂, on the Au site", "Ti in intermetallic compounds, on a host atom's site"], "method": "Plane-wave PAW DFT in our DFT code, in a neutral periodic cell of the ideal crystal, of fixed size, at 0 K, with no zero-point energy or spin–orbit coupling. The learned potential PET-MAD-S 1.6 proposed starting structures, and gives none of the values. r²SCAN relaxed them with quicker settings: a 2×2×2 k-mesh, a smearing of 0.2 eV, coarser grids, larger cores for a host's late metals, and plane waves that fade out around 390 eV. r²SCAN's energies are single points at those structures, on a 6×6×6 mesh (interpolated from a coarser one) with that cutoff at 450 eV and a search for lower electronic and magnetic states, and are extrapolated from a smearing of 0.1 eV to none. PBEsol, RPBE and optB86b-vdW gave single points on the coarse mesh, with spin only where r²SCAN has moments and with those structures stretched to each one's own lattice, and take r²SCAN's correction for the mesh.", "definitions": "A solution energy is that of putting one guest atom in the crystal, and is positive where that costs energy. The guest comes from hexagonal close-packed Ti. A removed host atom goes to a reservoir at either of two limits. Each is where the host meets that pure element (face-centred cubic Au; face-centred cubic Al) or, if that comes first, where the other element's vacancies cost nothing. Each method has its own limits, which are named as in r²SCAN. These are outer bounds, which ignore antisites, the host's other compounds and any that the guest would form. A relaxation volume is by how much the defect would swell a free crystal, from the cell's pressure. The strain energy is roughly what that swelling would take off the solution energy, and hasn't been taken off. A route's highest saddle includes the making of any vacancy, and so is its activation energy in equilibrium, along its easiest direction. Routes and sites that aren't listed aren't compared, and may be lower.", "known_errors": "These solution energies haven't been checked against measurements. In compounds, activation energies were on average 51% off the measured ones, and 9 of 10 were too high. That misses our mark for the values. In tests, a final mesh 1.6 times as dense moved 9 solution energies by 0.03 eV on average (0.9% of their size, and 0.06 eV at most). Cells of twice the size moved 15 solution energies by 0.05 eV on average (1.4% of their size, and 0.19 eV at most). VASP in our DFT code's place moved 9 solution energies by 0.01 eV on average (0.3% of their size, and 0.03 eV at most).", "host": {"name": "AuAl₂", "structure": "fluorite", "space_group": "Fm-3m (225)", "r²SCAN lattice constants, Å": [6.012, 6.012, 6.012], "r²SCAN bulk modulus, GPa": 118, "supercell": "96 sites, at least 12.02 Å from their images", "formation energy, eV per atom": {"r²SCAN": -0.48, "PBEsol": -0.45, "RPBE": -0.42, "optB86b-vdW": -0.44}, "r²SCAN mean Bader charges, e": {"Au": -3.81, "Al": 1.9}, "r²SCAN chemical potentials, in eV from the pure elements'": {"Au-rich": {"Au": 0.0, "Al": -0.73}, "Al-rich": {"Au": -1.45, "Al": 0.0}}}, "sites": {"on the Au site": {"solution energy, eV": {"against pure Au": {"r²SCAN": 3.66, "PBEsol": 3.6, "RPBE": 3.28, "optB86b-vdW": 3.39}, "Au-rich": {"r²SCAN": 3.66, "PBEsol": 3.6, "RPBE": 3.28, "optB86b-vdW": 3.39}, "Al-rich": {"r²SCAN": 2.2, "PBEsol": 2.24, "RPBE": 2.03, "optB86b-vdW": 2.06}}, "agreement": "r²SCAN, PBEsol, RPBE and optB86b-vdW put its value against pure Au from 3.28 to 3.66 eV, a spread of 10% of r²SCAN's value.", "in r²SCAN": {"guest's nearest atoms' distances, Å": {"Al": [2.59, 2.59, 2.59, 2.59, 2.92, 2.92, 2.92, 2.92]}, "guest's Bader charge, e": 0.42, "guest's Bader volume, Å³": 16.3, "guest's moment, μB": 0.0, "relaxation volume, Å³": 4.4, "those distances in the perfect crystal, Å": {"Al": [2.6, 2.6, 2.6, 2.6, 2.6, 2.6, 2.6, 2.6]}, "guest's distance from the site, Å": 0.91, "largest move of a host atom, Å": 0.39, "strain energy of the fixed cell, eV": 0.0, "atoms around the guest (x y z from it, Å)": "Al 1.78 0.65 -1.77; Al -1.78 0.65 -1.77; Al -1.77 0.65 1.78; Al 1.77 0.65 1.78; Al -1.41 -2.14 -1.41; Al 1.41 -2.14 -1.41; Al 1.41 -2.14 1.41; Al -1.41 -2.14 1.41"}}, "on the Al site": {"solution energy, eV": {"against pure Al": {"r²SCAN": 0.49, "PBEsol": 0.58, "RPBE": 0.53, "optB86b-vdW": 0.58}, "Au-rich": {"r²SCAN": -0.24, "PBEsol": -0.1, "RPBE": -0.1, "optB86b-vdW": -0.09}, "Al-rich": {"r²SCAN": 0.49, "PBEsol": 0.58, "RPBE": 0.53, "optB86b-vdW": 0.58}}, "agreement": "r²SCAN, PBEsol, RPBE and optB86b-vdW put its value against pure Al from 0.49 to 0.58 eV, a spread of 18% of r²SCAN's value.", "in r²SCAN": {"guest's nearest atoms' distances, Å": {"Au": [2.61, 2.61, 2.61, 2.61], "Al": [3.02, 3.02, 3.02, 3.02, 3.02, 3.02]}, "guest's Bader charge, e": 1.51, "guest's Bader volume, Å³": 11.0, "guest's moment, μB": 0.0, "relaxation volume, Å³": 2.8, "those distances in the perfect crystal, Å": {"Au": [2.6, 2.6, 2.6, 2.6], "Al": [3.01, 3.01, 3.01, 3.01, 3.01, 3.01]}, "guest's distance from the site, Å": 0.0, "largest move of a host atom, Å": 0.01, "strain energy of the fixed cell, eV": 0.0, "atoms around the guest (x y z from it, Å)": "Au 1.51 -1.51 -1.51; Au -1.51 1.51 -1.51; Au 1.51 1.51 1.51; Au -1.51 -1.51 1.51; Al 0.00 0.00 -3.02; Al 3.02 0.00 0.00; Al 0.00 -3.02 0.00; Al -3.02 0.00 0.00; Al 0.00 0.00 3.02; Al 0.00 3.02 0.00"}}}, "compared": {"Au-rich": {"lowest of these sites": {"r²SCAN": "Al site", "PBEsol": "Al site", "RPBE": "Al site", "optB86b-vdW": "Al site"}, "each route's highest saddle over the guest on its lowest site, eV": {"by Al vacancies": {"r²SCAN": 2.32, "PBEsol": 2.25, "RPBE": 1.74, "optB86b-vdW": 2.04}}}, "Al-rich": {"lowest of these sites": {"r²SCAN": "Al site", "PBEsol": "Al site", "RPBE": "Al site", "optB86b-vdW": "Al site"}, "each route's highest saddle over the guest on its lowest site, eV": {"by Al vacancies": {"r²SCAN": 3.05, "PBEsol": 2.93, "RPBE": 2.37, "optB86b-vdW": 2.7}}}}, "run_times": ["r²SCAN relaxation of the perfect supercell, in our DFT code (96 atoms): 43 s on 16 vCPUs (AMD EPYC).", "r²SCAN single points at the full cutoff, on the fine mesh with a search for lower electronic states, and on the coarse mesh, in our DFT code, 3 runs (96 atoms): 25 to 29 s each on one H100.", "single points in PBEsol, RPBE, optB86b-vdW, in our DFT code, 3 runs (96 atoms): 10 to 14 s each on one H100.", "relaxations of a reference crystal or molecule in each functional, in our DFT code, 8 runs (1 to 3 atoms): 5 to 14 s each on 8 vCPUs (AMD EPYC, Intel Xeon).", "a search for single sites' forms with the learned potential PET-MAD-S 1.6, which only proposes structures, 2 runs (96 atoms): 49 to 83 s each on 4 vCPUs (AMD EPYC).", "r²SCAN relaxations of one site, in our DFT code, 2 runs (96 atoms): 133 to 208 s each on 8 vCPUs (AMD EPYC 9755)."]}